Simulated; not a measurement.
{"title": "Infrared bands before and after a step. Inhibitor's displacement, on α-cristobalite SiO₂(101) with 4.9 single silanols per nm²: first SiMe₃(NMe₂) binds at O–H and loses NMe₂ as HNMe₂; and in this step GaMe₃ displaces the grafted silyl group, which leaves with Me", "sort": "inhibitor's displacement", "process": "Steps of this sort occur in area-selective deposition. These molecules and this surface are one of many combinations that were calculated for comparison, and need not be a working process.", "equation": "O–SiMe₃* + GaMe₃ → O–GaMe₂* + SiMe₄", "notation": "A star marks what is bound to the surface. The atoms before a grafted atom count the surface's hydrogens that its ligands have taken, and it may be bonded to more. Me is methyl and NMe₂ is dimethylamido.", "surface": "α-cristobalite SiO₂(101) with 4.9 single silanols per nm², carrying the product of O–H* + SiMe₃(NMe₂) → O–SiMe₃* + HNMe₂. Its Si atom is bonded to one O of the face's own", "molecules": ["SiMe₃(NMe₂), (dimethylamino)trimethylsilane (DMATMS)", "GaMe₃, trimethylgallium (TMGa)"], "series": [{"series": "on α-cristobalite SiO₂(101) with 4.9 single silanols per nm²: first SiMe₃(NMe₂) binds at O–H and loses NMe₂ as HNMe₂; and in this step MMe₃ displaces the grafted silyl group, which leaves with Me", "what_changes": "the central atom M", "here": "Ga"}], "method": {"structures": "The slab was cut from the bulk crystal, with two sheets of tetrahedra. Its lowest layers are held at the bulk's places, and their cut bonds are capped with H. Its top was annealed with the learned potential PET-MAD-S 1.6, and r²SCAN+rVV10 then chose among several forms. The cell has r²SCAN+rVV10's own lattice constants. A learned potential (or in a few steps a rule) proposed the step's product, and r²SCAN+rVV10 in our DFT code relaxed it and the surface before the step. Lower forms may exist. The periodic cell is 12.86 by 12.86 Å at 99°, with about 10 Å of vacuum along z. For this record each method relaxed all but the 40 held atoms again, in that same cell, by our quasi-Newton optimiser on VASP's forces, to 0.015 eV/Å unless a doubt says otherwise.", "dft": "Plane-wave PAW DFT in VASP 6.6.1, with a cutoff of 520 eV, the Γ point alone, Gaussian smearing of 0.01 eV, a dipole correction, and no spin unless a note says so. A value is r²SCAN+rVV10's unless it names another method.", "vibrations": "Each method's force constants are from central differences of its forces, at ±0.03 Å, or ±0.015 Å for an H on C, N, O, F or another H. Only the atoms whose positions are listed move: the added and the reacting groups, some other groups whose bond to H the step stretches, shortens or turns, and some of the atoms that hold them. The others are held in place, and atoms that a translation of the slab relates share their constants.", "bands": "A band gathers nearby modes with one assignment, and gives their summed intensity and their mean wavenumber, weighted by the intensities of r²SCAN+rVV10's modes. Another method's modes, and those with every moving H replaced by D, are matched by overlap, and left out where that is poor. Modes under 300 cm⁻¹ aren't given, nor the slab's own, nor most that are dark because like groups move out of phase. A band's coupling is the kinetic energy that the held neighbours would have as free masses, as a share of its own. It's stated from 4%, where the band is less sure, and the band is left out from 8%, or from 30% for a ligand's own motion. Some that are given still lie among the slab's own phonons, and would mix with them.", "assignments": "Our code makes the assignments, by each bond's share of the potential energy and the bends' kinetic energies. Shares are rough for bends, and for bonds in a ring or a bridge, so a name with a share under half is unsure too. “On” lists a group's bonded neighbours, and a dash says nothing of a bond's order. Symmetric and antisymmetric compare a bridge's bonds to like atoms, and otherwise the like bonds of the atom that is named first. A skeletal bend changes the directions of the named atom's bonds to heavy atoms. Its share is scaled down above 1100 cm⁻¹, where such motion is mostly recoil. A group is called hydrogen-bonded if its H points towards a C, N, O or F within 2.2 Å, and weakly so within 2.6 Å. Those limits are 2.3 and 2.9 Å for a heavier chalcogen or halogen, and 1.8 and 2.05 Å for a hydride. A force constant is the Cartesian one between the bond's two atoms, along the bond, and not a valence one.", "intensities": "An intensity is the usual double-harmonic one, per mole of cells, for only the named directions of the field. The normal one is from the slope of the whole cell's dipole, so it includes the slab's screening, and is that for a field in the vacuum. That slope is found from the forces in fields of ±0.1 V/Å in PBEsol, and otherwise from the displacements. The in-plane one sums both directions, from PBEsol's Born charges by perturbation theory, with no dipole correction. These are rough on so few k-points, and what their sum misses zero by is taken off the slab's own heavy atoms. ", "anharmonicity": "“With anharmonicity” is an estimate for stretches of H, which takes each bond as a Morse oscillator whose exponent is from DFT's forces at ±0.06 Å, with one exponent for all of a carbon's H. It's rough for hydrogen-bonded groups."}, "known_errors": ["Against 27 measured bands of groups on oxides and nitrides, mostly as powders or films, r²SCAN+rVV10's wavenumbers (with anharmonicity for stretches of H, and otherwise harmonic) are a median 1.5% off, or 27 cm⁻¹, with 11 too high. 25 are within 6%, and the worst is 9% off. Of 24 differences of 20 cm⁻¹ or more between like bands, 19 have the right sign, and their median error is 60%. 2 more measured bands couldn't be matched with a calculated one. 1 hadn't finished, and couldn't turn the verdict. That missed our marks, which were a median of 2.5%, nine in ten within 6%, four signs in five, and differences to 50%.", "Intensities weren't checked on surfaces. In 21 measured bands of 8 small gases, r²SCAN+rVV10's are a median 18% off, and lie between 0.7 and 1.6 times the measured ones, which are themselves unsure by 10 to 20%.", "On 10 structures, letting one more shell of atoms move moved the bands above 1200 cm⁻¹ by a median of under 0.1% (at most 0.9%), and moved or split the lower ones by a median 0.7% (at most 7.4%). The former's intensities of over 10 km/mol changed by a median of under 1% (at most 87%).", "On 10 structures, a cutoff of 800 eV with finer grids (or on a metal a finer k-mesh and semicore shells) moved the bands above 1200 cm⁻¹ by a median 0.4% (at most 0.9%), and moved or split the lower ones by a median 0.2% (at most 2.1%). The former's intensities of over 10 km/mol changed by a median 3% (at most 25%).", "Wavenumbers are unscaled, and are for this one structure at rest, with its periodic images moving in phase. Overtones, Fermi resonances, line widths, temperature, other conformers and sites, and coupling to groups that are held are all left out."], "before_the_step": {"moving_atoms": "Si₄C₃H₁₁O₃", "modes_given": "33 of 63", "bands": [{"assignment": "O–H stretch of OH on Si", "at": "O105", "modes": 1, "harmonic_per_cm": {"r²SCAN+rVV10": 3783, "rev-vdW-DF2": 3653, "PBEsol": 3651}, "with_anharmonicity_per_cm": 3594, "harmonic_with_D_per_cm": 2755, "bond_Å": {"r²SCAN+rVV10": 0.963, "rev-vdW-DF2": 0.974, "PBEsol": 0.975}, "force_constant_eV_per_Å2": 48.9}, {"assignment": "O–H stretch of weakly hydrogen-bonded OH on Si", "at": "O104", "modes": 1, "harmonic_per_cm": {"r²SCAN+rVV10": 3760, "rev-vdW-DF2": 3618, "PBEsol": 3601}, "with_anharmonicity_per_cm": 3565, "harmonic_with_D_per_cm": 2739, "normal_intensity_km_per_mol": {"r²SCAN+rVV10": 1.7, "rev-vdW-DF2": 1.2, "PBEsol": 0.6}, "bond_Å": {"r²SCAN+rVV10": 0.964, "rev-vdW-DF2": 0.976, "PBEsol": 0.978}, "force_constant_eV_per_Å2": 48.9, "hydrogen_bond": "2.42 Å from H to O"}, {"assignment": "antisymmetric C–H stretch of CH₃ on Si", "at": "C113 C117 C121", "modes": 6, "harmonic_per_cm": {"r²SCAN+rVV10": 3094, "rev-vdW-DF2": 3010, "PBEsol": 3036}, "range_per_cm": [3089, 3098], "by_field_per_cm": {"normal": 3097, "in_plane": 3091}, "with_anharmonicity_per_cm": 2968, "harmonic_with_D_per_cm": 2288, "normal_intensity_km_per_mol": {"r²SCAN+rVV10": 16, "rev-vdW-DF2": 14, "PBEsol": 7.7}, "in_plane_intensity_km_per_mol": {"PBEsol": 15}, "bond_Å": {"r²SCAN+rVV10": 1.095, "rev-vdW-DF2": 1.103, "PBEsol": 1.104}, "force_constant_eV_per_Å2": 30.0}, {"assignment": "symmetric C–H stretch of CH₃ on Si", "at": "C113 C117 C121", "modes": 3, "harmonic_per_cm": {"r²SCAN+rVV10": 3008, "rev-vdW-DF2": 2931, "PBEsol": 2945}, "with_anharmonicity_per_cm": 2882, "harmonic_with_D_per_cm": 2162, "normal_intensity_km_per_mol": {"r²SCAN+rVV10": 2.2, "rev-vdW-DF2": 2.5, "PBEsol": 1.6}, "in_plane_intensity_km_per_mol": {"PBEsol": 6.9}, "bond_Å": {"r²SCAN+rVV10": 1.095, "rev-vdW-DF2": 1.103, "PBEsol": 1.104}, "force_constant_eV_per_Å2": 30.0}, {"assignment": "antisymmetric deformation of CH₃ on Si", "at": "C113 C117 C121", "modes": 6, "harmonic_per_cm": {"r²SCAN+rVV10": 1455, "rev-vdW-DF2": 1414, "PBEsol": 1388}, "range_per_cm": [1434, 1465], "by_field_per_cm": {"normal": 1460, "in_plane": 1449}, "harmonic_with_D_per_cm": 1049, "normal_intensity_km_per_mol": {"r²SCAN+rVV10": 9.0, "rev-vdW-DF2": 8.7, "PBEsol": 11}, "in_plane_intensity_km_per_mol": {"PBEsol": 6.4}}, {"assignment": "umbrella of CH₃ on Si", "at": "C113 C117 C121", "modes": 3, "harmonic_per_cm": {"r²SCAN+rVV10": 1272, "rev-vdW-DF2": 1243, "PBEsol": 1216}, "range_per_cm": [1268, 1279], "harmonic_with_D_per_cm": 1013, "in_plane_intensity_km_per_mol": {"PBEsol": 99}}, {"assignment": "antisymmetric Si–O stretch of O on two Si", "at": "O98", "modes": 1, "harmonic_per_cm": {"r²SCAN+rVV10": 1085, "rev-vdW-DF2": 1042, "PBEsol": 1055}, "harmonic_with_D_per_cm": 1085, "bond_Å": {"r²SCAN+rVV10": 1.626, "rev-vdW-DF2": 1.64, "PBEsol": 1.637}, "force_constant_eV_per_Å2": 25.6}, {"assignment": "Si–O stretch of OH on Si", "at": "O104 O105", "share_percent": 58, "mixed_with": "motion of the slab's own bonds (22%); bend of OH on Si (19%)", "modes": 2, "harmonic_per_cm": {"r²SCAN+rVV10": 971, "rev-vdW-DF2": 948, "PBEsol": 954}, "range_per_cm": [952, 979], "harmonic_with_D_per_cm": 939, "bond_Å": {"r²SCAN+rVV10": 1.624, "rev-vdW-DF2": 1.638, "PBEsol": 1.634}, "force_constant_eV_per_Å2": 27.3}, {"assignment": "bend of OH on Si", "at": "O104 O105", "share_percent": 43, "mixed_with": "Si–O stretch of OH on Si (32%)", "modes": 2, "harmonic_per_cm": {"r²SCAN+rVV10": 900, "rev-vdW-DF2": 879, "PBEsol": 885}, "range_per_cm": [889, 902], "by_field_per_cm": {"normal": 902, "in_plane": 897}}, {"assignment": "rock of CH₃ on Si", "at": "C113 C117 C121", "share_percent": 69, "modes": 3, "harmonic_per_cm": {"r²SCAN+rVV10": 857, "rev-vdW-DF2": 839, "PBEsol": 831}, "range_per_cm": [852, 876], "by_field_per_cm": {"normal": 875, "in_plane": 855}, "harmonic_with_D_per_cm": 751}, {"assignment": "rock of CH₃ on Si", "at": "C113 C117 C121", "share_percent": 58, "mixed_with": "antisymmetric Si–C stretch of CH₃ on Si (27%)", "modes": 2, "harmonic_per_cm": {"r²SCAN+rVV10": 763, "rev-vdW-DF2": 748, "PBEsol": 740}, "range_per_cm": [758, 767], "harmonic_with_D_per_cm": 621, "normal_intensity_km_per_mol": {"r²SCAN+rVV10": 0.0, "rev-vdW-DF2": 0.2, "PBEsol": 0.0}}, {"assignment": "antisymmetric Si–C stretch of CH₃ on Si", "at": "C113", "share_percent": 43, "mixed_with": "rock of CH₃ on Si (41%)", "coupling_percent": 6, "modes": 1, "harmonic_per_cm": {"r²SCAN+rVV10": 694, "rev-vdW-DF2": 678, "PBEsol": 670}, "harmonic_with_D_per_cm": 558, "normal_intensity_km_per_mol": {"r²SCAN+rVV10": 0.1, "rev-vdW-DF2": 0.1, "PBEsol": 0.3}, "bond_Å": {"r²SCAN+rVV10": 1.86, "rev-vdW-DF2": 1.871, "PBEsol": 1.865}, "force_constant_eV_per_Å2": 15.3}, {"assignment": "rock of CH₃ on Si", "at": "C113 C117 C121", "coupling_percent": 5, "modes": 1, "harmonic_per_cm": {"r²SCAN+rVV10": 665, "rev-vdW-DF2": 659, "PBEsol": 640}, "harmonic_with_D_per_cm": 501, "normal_intensity_km_per_mol": {"r²SCAN+rVV10": 0.1, "rev-vdW-DF2": 0.0, "PBEsol": 0.2}}, {"assignment": "symmetric Si–C stretch of CH₃ on Si", "at": "C113 C117 C121", "share_percent": 72, "mixed_with": "symmetric Si–O stretch of O on two Si (16%)", "coupling_percent": 10, "modes": 1, "harmonic_per_cm": {"r²SCAN+rVV10": 600, "rev-vdW-DF2": 579, "PBEsol": 586}, "harmonic_with_D_per_cm": 545, "bond_Å": {"r²SCAN+rVV10": 1.86, "rev-vdW-DF2": 1.871, "PBEsol": 1.864}, "force_constant_eV_per_Å2": 15.3}], "strongest_left_out_for_their_coupling": ["torsion of OH on Si", "Si–C stretch of CH₃ on Si", "skeletal bend at Si on three C and O"], "positions_Å": "Si74 1.16 10.62 11.11; Si81 5.05 12.25 11.53; Si82 1.31 15.45 11.51; O98 1.26 11.29 12.57; O104 4.90 11.53 12.97; O105 0.97 14.76 12.94; H108 4.86 10.57 12.97; H109 1.53 14.02 13.22; Si112 1.07 10.85 14.17; C113 1.94 12.16 15.15; H114 2.95 12.33 14.76; H115 1.40 13.11 15.16; H116 2.05 11.86 16.20; C117 -0.76 10.81 14.53; H118 -0.95 10.60 15.59; H119 -1.26 10.04 13.94; H120 -1.23 11.77 14.29; C121 1.83 9.18 14.43; H122 1.31 8.40 13.87; H123 1.79 8.90 15.49; H124 2.88 9.15 14.13"}, "after_the_step": {"moving_atoms": "GaSi₃C₂H₈O₃", "modes_given": "26 of 51", "bands": [{"assignment": "O–H stretch of weakly hydrogen-bonded OH on Si", "at": "O105", "modes": 1, "harmonic_per_cm": {"r²SCAN+rVV10": 3646, "rev-vdW-DF2": 3445, "PBEsol": 3384}, "with_anharmonicity_per_cm": 3442, "harmonic_with_D_per_cm": 2657, "bond_Å": {"r²SCAN+rVV10": 0.971, "rev-vdW-DF2": 0.986, "PBEsol": 0.99}, "force_constant_eV_per_Å2": 45.9, "hydrogen_bond": "2.24 Å from H to O"}, {"assignment": "O–H stretch of weakly hydrogen-bonded OH on Ga and Si", "at": "O104", "modes": 1, "harmonic_per_cm": {"r²SCAN+rVV10": 3599, "rev-vdW-DF2": 3436, "PBEsol": 3380}, "with_anharmonicity_per_cm": 3393, "harmonic_with_D_per_cm": 2622, "normal_intensity_km_per_mol": {"r²SCAN+rVV10": 0.2, "rev-vdW-DF2": 0.2, "PBEsol": 1.2}, "bond_Å": {"r²SCAN+rVV10": 0.974, "rev-vdW-DF2": 0.987, "PBEsol": 0.991}, "force_constant_eV_per_Å2": 44.6, "hydrogen_bond": "2.23 Å from H to O"}, {"assignment": "antisymmetric C–H stretch of CH₃ on Ga", "at": "C126 C134", "modes": 4, "harmonic_per_cm": {"r²SCAN+rVV10": 3113, "rev-vdW-DF2": 3035, "PBEsol": 3055}, "range_per_cm": [3107, 3127], "by_field_per_cm": {"normal": 3116, "in_plane": 3110}, "with_anharmonicity_per_cm": 2986, "harmonic_with_D_per_cm": 2303, "normal_intensity_km_per_mol": {"r²SCAN+rVV10": 13, "rev-vdW-DF2": 9.4, "PBEsol": 5.4}, "in_plane_intensity_km_per_mol": {"PBEsol": 15}, "bond_Å": {"r²SCAN+rVV10": 1.092, "rev-vdW-DF2": 1.1, "PBEsol": 1.102}, "force_constant_eV_per_Å2": 30.5}, {"assignment": "symmetric C–H stretch of CH₃ on Ga", "at": "C126 C134", "modes": 2, "harmonic_per_cm": {"r²SCAN+rVV10": 3024, "rev-vdW-DF2": 2950, "PBEsol": 2961}, "with_anharmonicity_per_cm": 2897, "harmonic_with_D_per_cm": 2170, "normal_intensity_km_per_mol": {"r²SCAN+rVV10": 3.0, "rev-vdW-DF2": 3.2, "PBEsol": 1.9}, "in_plane_intensity_km_per_mol": {"PBEsol": 5.1}, "bond_Å": {"r²SCAN+rVV10": 1.093, "rev-vdW-DF2": 1.1, "PBEsol": 1.102}, "force_constant_eV_per_Å2": 30.5}, {"assignment": "antisymmetric deformation of CH₃ on Ga", "at": "C126 C134", "modes": 4, "harmonic_per_cm": {"r²SCAN+rVV10": 1448, "rev-vdW-DF2": 1406, "PBEsol": 1382}, "range_per_cm": [1440, 1454], "harmonic_with_D_per_cm": 1046, "normal_intensity_km_per_mol": {"r²SCAN+rVV10": 3.8, "rev-vdW-DF2": 4.0, "PBEsol": 4.6}, "in_plane_intensity_km_per_mol": {"PBEsol": 12}}, {"assignment": "umbrella of CH₃ on Ga", "at": "C126 C134", "modes": 2, "harmonic_per_cm": {"r²SCAN+rVV10": 1228, "rev-vdW-DF2": 1198, "PBEsol": 1177}, "range_per_cm": [1225, 1231], "harmonic_with_D_per_cm": 957, "normal_intensity_km_per_mol": {"r²SCAN+rVV10": 5.0, "rev-vdW-DF2": 3.5, "PBEsol": 4.9}, "in_plane_intensity_km_per_mol": {"PBEsol": 14}}, {"assignment": "bend of OH on Ga and Si", "at": "O104", "modes": 1, "harmonic_per_cm": {"r²SCAN+rVV10": 1087, "rev-vdW-DF2": 1072, "PBEsol": 1072}, "harmonic_with_D_per_cm": 814}, {"assignment": "Si–O stretch of O on Ga and Si", "at": "O98", "share_percent": 80, "modes": 1, "harmonic_per_cm": {"r²SCAN+rVV10": 1026, "rev-vdW-DF2": 979, "PBEsol": 986}, "harmonic_with_D_per_cm": 1026, "bond_Å": {"r²SCAN+rVV10": 1.597, "rev-vdW-DF2": 1.612, "PBEsol": 1.611}, "force_constant_eV_per_Å2": 29.9}, {"assignment": "bend of OH on Si", "at": "O105", "share_percent": 72, "modes": 1, "harmonic_per_cm": {"r²SCAN+rVV10": 1007, "rev-vdW-DF2": 1019, "PBEsol": 1027}, "harmonic_with_D_per_cm": 773}, {"assignment": "Si–O stretch of OH on Si", "at": "O105", "share_percent": 79, "modes": 1, "harmonic_per_cm": {"r²SCAN+rVV10": 921, "rev-vdW-DF2": 890, "PBEsol": 901}, "harmonic_with_D_per_cm": 926, "bond_Å": {"r²SCAN+rVV10": 1.627, "rev-vdW-DF2": 1.642, "PBEsol": 1.639}, "force_constant_eV_per_Å2": 26.4}, {"assignment": "Si–O stretch of OH on Ga and Si", "at": "O104", "modes": 1, "harmonic_per_cm": {"r²SCAN+rVV10": 861, "rev-vdW-DF2": 833, "PBEsol": 844}, "harmonic_with_D_per_cm": 861, "bond_Å": {"r²SCAN+rVV10": 1.662, "rev-vdW-DF2": 1.674, "PBEsol": 1.67}, "force_constant_eV_per_Å2": 20.6}, {"assignment": "rock of CH₃ on Ga", "at": "C126 C134", "share_percent": 64, "mixed_with": "motion of the slab's own bonds (24%)", "coupling_percent": 16, "modes": 4, "harmonic_per_cm": {"r²SCAN+rVV10": 737, "rev-vdW-DF2": 722, "PBEsol": 718}, "range_per_cm": [713, 775], "by_field_per_cm": {"normal": 770, "in_plane": 732}, "harmonic_with_D_per_cm": 601}, {"assignment": "antisymmetric Ga–C stretch of CH₃ on Ga", "at": "C126 C134", "modes": 1, "harmonic_per_cm": {"r²SCAN+rVV10": 612, "rev-vdW-DF2": 599}, "harmonic_with_D_per_cm": 564, "normal_intensity_km_per_mol": {"r²SCAN+rVV10": 1.1, "rev-vdW-DF2": 5.6}, "bond_Å": {"r²SCAN+rVV10": 1.947, "rev-vdW-DF2": 1.956, "PBEsol": 1.941}, "force_constant_eV_per_Å2": 12.8}, {"assignment": "symmetric Ga–C stretch of CH₃ on Ga", "at": "C126 C134", "share_percent": 49, "mixed_with": "Ga–O stretch of O on Ga and Si (22%); motion of the slab's own bonds (18%)", "coupling_percent": 21, "modes": 2, "harmonic_per_cm": {"r²SCAN+rVV10": 552, "rev-vdW-DF2": 545}, "range_per_cm": [539, 563], "by_field_per_cm": {"normal": 556, "in_plane": 550}, "harmonic_with_D_per_cm": 519, "bond_Å": {"r²SCAN+rVV10": 1.947, "rev-vdW-DF2": 1.956, "PBEsol": 1.941}, "force_constant_eV_per_Å2": 12.8}], "strongest_left_out_for_their_coupling": ["bend of OH on Ga and Si", "torsion of OH on Si", "Ga–O stretch of O on Ga and Si"], "positions_Å": "Si74 1.19 10.73 11.18; Si81 4.98 12.24 11.43; Si82 1.24 15.42 11.47; O98 1.46 11.51 12.55; O104 4.65 11.40 12.82; O105 0.87 14.63 12.85; H108 4.95 10.47 12.83; H109 1.16 13.71 12.91; Ga125 2.72 11.36 13.95; C126 2.94 13.10 14.81; H127 2.01 13.45 15.26; H128 3.28 13.85 14.10; H129 3.69 13.01 15.60; C134 2.82 9.53 14.59; H135 3.72 9.36 15.19; H136 1.95 9.32 15.22; H137 2.82 8.82 13.76"}, "difference_spectrum": {"about": "r²SCAN+rVV10's harmonic spectrum of the moving groups alone, after the step less before, for a field along the normal, with Gaussian lines 20 cm⁻¹ wide at half height. These are its largest peaks above 1150 cm⁻¹ that come from the bands given, each as the km/mol of one line of the same height. A band that only shifts makes a loss beside a gain, though one of the two can be too low or too weak to be listed. Gases aren't included. Nor are any groups that were held, whose intensities can change by as much or more, as an adsorbate screens or turns them.", "peaks": [{"per_cm": 3783, "mostly": "O–H stretch of OH on Si"}, {"per_cm": 3646, "mostly": "O–H stretch of weakly hydrogen-bonded OH on Si"}, {"per_cm": 3118, "gain": 6.2, "mostly": "antisymmetric C–H stretch of CH₃ on Ga"}, {"per_cm": 3095, "loss": 13, "mostly": "antisymmetric C–H stretch of CH₃ on Si"}, {"per_cm": 3027, "gain": 2.7, "mostly": "symmetric C–H stretch of CH₃ on Ga"}, {"per_cm": 3007, "loss": 1.7, "mostly": "symmetric C–H stretch of CH₃ on Si"}, {"per_cm": 1466, "loss": 6.1, "mostly": "antisymmetric deformation of CH₃ on Si"}, {"per_cm": 1274, "mostly": "umbrella of CH₃ on Si"}, {"per_cm": 1229, "gain": 4.8, "mostly": "umbrella of CH₃ on Ga"}], "held_groups": "By PBEsol's forces in fields of ±0.1 V/Å, and with each bond as a local mode, the held bonds' stretches' summed normal intensity goes from 32 to 29 km/mol for 5 O–H."}, "run_times": ["r²SCAN+rVV10 relaxation in VASP, after a rough warm-up in PBEsol, 2 runs (120 to 124 atoms): 617 to 1,143 s each on 32 vCPUs (AMD EPYC).", "r²SCAN+rVV10 force constants and dipole derivatives by finite differences in VASP, after a rough warm-up in PBEsol, 15 runs (120 to 124 atoms): 1,273 to 9,147 s each on 32 vCPUs (AMD EPYC, Intel Xeon).", "rev-vdW-DF2 relaxation in VASP, after a rough warm-up in PBEsol, 2 runs (120 to 124 atoms): 1,620 to 2,044 s each on 16 vCPUs (AMD EPYC).", "rev-vdW-DF2 force constants and dipole derivatives by finite differences in VASP, after a rough warm-up in PBEsol, 11 runs (120 to 124 atoms): 945 to 11,283 s each on 16 vCPUs (AMD EPYC, Intel Xeon).", "PBEsol relaxation in VASP, after a rough warm-up in PBEsol, 2 runs (120 to 124 atoms): 922 to 1,532 s each on 16 vCPUs (AMD EPYC).", "PBEsol force constants and dipole derivatives by finite differences in VASP, after a rough warm-up in PBEsol, 11 runs (120 to 124 atoms): 412 to 4,273 s each on 16 vCPUs (AMD EPYC, Intel Xeon).", "PBEsol Born charges by perturbation theory in VASP, after a rough warm-up in PBEsol, 2 runs (120 to 124 atoms): 3,126 to 3,383 s each on 16 vCPUs (AMD EPYC, Intel Xeon).", "PBEsol forces in two fields along the normal in VASP, after a rough warm-up in PBEsol, 2 runs (120 to 124 atoms): 406 to 460 s each on 16 vCPUs (AMD EPYC)."]}